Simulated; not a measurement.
{"formula": "MnH2Se2", "space_group": "C2/m", "property": "optical response and colour of a metal", "method": {"name": "r²SCAN+rVV10", "program": "dft", "known_error": "In our tests on 21 metals, its reflectance near 633 nm missed the measured one by 4 percentage points in the median, but by 19 to 28 in copper, TiN and AuAl₂, and in an earlier test by 38 in VN."}, "notes": ["The spectrum is that of independent particles, without local fields or spin–orbit coupling. The free electrons' damping isn't calculated, but taken as 0.1 eV. The transitions between bands are smeared by 0.1 eV, and their lifetimes, which would smooth peaks and dips, are left out.", "A reflectance is a flat surface's at normal incidence, and the colour is that of its mirror reflection in daylight. They and ε are means over polarisations. The film is free-standing and has that mean ε, and the sunlight is AM1.5G. The sphere is far smaller than the wavelength, and a value for a range is a mean over photon energy. The dip is the lowest clear local minimum from 390 to 750 nm, and its place is only rough.", "These are the figures of the magnetic order that is given, and can change much with that order. The plasma energy and colour can be far off if the moments are false. Local fields would change ε most for light polarised perpendicular to its layers.", "The remaining notes are on the crystal's structure and ground state.", "r²SCAN+rVV10 can give a metal moments that are too large, or that the real one lacks, and can choose the wrong order."], "caution": "The crystal's structure or ground state is in some doubt; see the notes after the results.", "values": {"unscreened_plasma_energy_of_free_electrons_eV": null, "polarisation_of_plasmon_and_onset": "none, as they are those of the mean ε", "lowest_plasmon_eV": null, "interband_onset_eV": 0.66, "reflectance_percent": {"450 nm": 35, "550 nm": 31, "633 nm": 34, "650 nm": 35}, "permittivity_at_633_nm": {"ε1": 3.7, "ε2": 8.1}, "dip_in_reflectance": {"wavelength_nm": 420, "reflectance_percent": 27}, "interband_ε2": {"0.5 eV": 0.01, "0.75 eV": 4.4, "1 eV": 8.8, "1.25 eV": 13, "1.5 eV": 16, "2 eV": 7.8, "3 eV": 6.4, "5 eV": 3.8}, "colour_CIELAB": {"L*": 63, "a*": 0, "b*": -2, "C*": 2}, "sunlight_absorbed_by_an_opaque_piece_percent": 63, "daylight_through_a_10_nm_film_percent": 48, "width_of_hyperbolic_range_eV": 0.0, "absorption_of_a_small_sphere_in_water_um2_per_um3": {"400 to 700 nm": 17, "700 to 1350 nm": 4.1}, "mean_interband_ε2_from_800_to_2500_nm": 8.7}, "structure": {"cell": {"a": 6.112, "b": 3.532, "c": 8.641, "beta": 90.95}, "sites": [["Mn", "2a", 0, 0, 0], ["H", "4i", 0.0453, 0, 0.5294], ["Se", "4i", 0.3297, 0, 0.8378]], "relaxed_in": "r²SCAN+rVV10", "starting_structure": "a calculated one from the Alexandria database"}, "ground_state": {"method": "r²SCAN+rVV10", "program": "dft", "energy_above_hull_meV_per_atom": 23, "magnetic_order": "ferromagnetic", "kind_of_order_is_decided_in_this_method": false}, "notes_on_the_results": {"notes": ["In this method it is a semimetal, whose few free carriers depend on how the Fermi level is smeared. Their plasma energy comes out about 0.5 eV (0.6 along b, 0.6 along a and 0.1 along c), which is too rough to count as a value, and the plasmon gets none either.", "Up to 8 eV, the mean ε₂ of the transitions between bands has local peaks of 16 at 1.4 eV, 9.4 at 2.5 eV, 9.5 at 3.2 eV and 3.0 at 7.2 eV. It first reaches 1 at 0.66 eV.", "At 633 nm, by axis, ε is 2.1 + 9.6i along b, 2.2 + 9.6i along a and 6.7 + 5.1i along c. Depending on the polarisation, the reflectance runs from 26 to 38%, a contrast of 11 points by the unrounded values.", "Between 0.5 and 5 eV, a small sphere of it in water absorbs with its most prominent peak at 2.84 eV, where its cross-section for each volume is 27 μm² per μm³ and ε is 0.51 + 6.7i for the polarisation that absorbs most. By 5 eV that cross-section has risen further, to 67. The sphere's plasmon needs ε₁ near −3.5 and a small ε₂.", "From 3.28 eV to 5.08 eV, ε₁ is negative for one polarisation and positive for another, and that is the widest of several such stretches. But to count as hyperbolic it has to be larger in size than ε₂ in both, and no such range is 0.05 eV wide. Within that stretch it comes nearest at 3.60 eV, where ε is −1.5 + 6.6i along b and 2.3 + 3.5i perpendicular to the ab plane.", "The remaining notes are on the crystal's structure and ground state.", "The magnetic order is undecided, since the lowest states are too close to rank with confidence.", "The ground state's bands, in r²SCAN+rVV10, touch or overlap only slightly, and that functional can close a real gap."]}, "run_times": {"this_property": ["r²SCAN+rVV10 single point with independent-particle optics (5 atoms, 960 k-points, 480-point k-mesh for the optics, 59 bands, k·p interpolation between the k-points, spin-polarised): 19 s on 16 vCPUs (AMD EPYC)."]}}